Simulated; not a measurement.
{"formula": "Fr2LiAlAs2", "space_group": "Ibam", "property": "relaxed structure and formation energy", "method": {"name": "r²SCAN+rVV10", "program": "dft", "known_error": "On layered crystals in our tests, it missed measured formation enthalpies by 0.08 eV per atom and volumes by 1.9% on average."}, "notes": ["A learned potential took the relaxation's first steps, and DFT finished it. No distortion of lower symmetry was looked for, except any that an order of spins or orbitals brings, so the crystal may be unstable against one.", "The values with spin–orbit coupling rest on a further run, with no atom moved. All the others leave it out.", "The hull is built from a list of measured and predicted phases of these elements, in the same method. Most of those were relaxed by a learned potential and then loosely by DFT, which in a few left the potential's cell as it was.", "Our list of phases has no other structure of this formula, so none was compared.", "Nearly all the compounds of Fr from which the hull is built are copies of like elements' compounds, so a missing competing phase is likelier than usual.", "Francium has no stable isotope, so this crystal is radioactive.", "The gap in r²SCAN+rVV10 is typically 20 to 30% too narrow, by our tests."], "values": {"formation_energy_eV_per_atom": -0.755, "energy_above_hull_meV_per_atom": 0, "band_gap_eV": 1.55, "gap_is_direct": false, "least_direct_gap_eV": 1.65, "density_g_per_cm3": 5.83, "volume_Å3_per_atom": 29.88, "magnetic_order": "none", "formation_energy_with_spin_orbit_eV_per_atom": -0.761, "band_gap_with_spin_orbit_eV": 1.53, "least_direct_gap_with_spin_orbit_eV": 1.53, "dimensions_of_bonding": 2, "is_polar": false, "nearest_neighbours_Å": {"Al–As": 2.52, "Li–As": 2.75, "Fr–As": 3.61}, "neighbours": {"Fr": "6 As (4 at 3.61 to 3.68 and 2 at 4.36 Å), 2 Li at 3.71 Å, 2 Al at 3.84 Å and 6 Fr (2 at 4.17, 2 at 4.20 and 2 at 4.33 Å)", "Li": "4 As at 2.75 Å, 2 Li at 3.19 Å and 2 Al at 3.23 Å [LiAs₄ tetrahedron, angles 98 to 122°]", "Al": "4 As at 2.52 Å, 2 Al at 3.19 Å and 2 Li at 3.23 Å [AlAs₄ tetrahedron, angles 102 to 116°]", "As": "2 Al at 2.52 Å, 2 Li at 2.75 Å and 6 Fr (4 at 3.61 to 3.68 and 2 at 4.36 Å)"}, "lowest_mixture_of_other_formulas": [{"formula": "Fr3Al2As3", "space_group": "P2_1/m", "share_of_atoms": 0.444, "formation_energy_eV_per_atom": -0.701, "structure_is_by_analogy": true}, {"formula": "Fr3AlAs2", "space_group": "P2_1/c", "share_of_atoms": 0.333, "formation_energy_eV_per_atom": -0.625, "structure_is_by_analogy": true}, {"formula": "Li3As", "space_group": "P6_3/mmc", "share_of_atoms": 0.222, "formation_energy_eV_per_atom": -0.815, "structure_is_from": "the Materials Project"}], "energy_above_that_mixture_meV_per_atom": -54}, "structure": {"cell": {"a": 6.463, "b": 17.416, "c": 6.371}, "sites": [["Fr", "8j", 0.2269, 0.1731, 0], ["Li", "4a", 0, 0, 0.25], ["Al", "4b", 0.5, 0, 0.25], ["As", "8j", 0.2211, 0.4235, 0]], "relaxed_in": "r²SCAN+rVV10", "before_relaxation": {"source": "a guess, made by putting other elements into another crystal's structure, with its cell estimated from like compounds, by learned potentials and a fit to DFT's volumes", "space_group": "Ibam", "cell": {"a": 6.547, "b": 17.388, "c": 6.452}, "sites": [["Fr", "8j", 0.2256, 0.1713, 0], ["Li", "4a", 0, 0, 0.25], ["Al", "4b", 0.5, 0, 0.25], ["As", "8j", 0.2187, 0.4213, 0]]}}, "notes_on_the_results": {"notes": ["Through its 4 As, Li shares edges with 2 Li and 2 Al, and corners with 4 Al. Through its 4 As, Al shares edges with 2 Li and 2 Al, and corners with 4 Li. That count leaves out Fr.", "The strongest bonds, judged by their lengths, form layers, and the shortest contact between those is Fr–Fr at 4.17 Å.", "The formation energy is relative to bcc Fr (a calculated form, as the solid has never been made), bcc Li, fcc Al and grey As.", "The relaxed crystal is itself among the listed phases, one built by analogy with a form of Cs₂LiAlAs₂.", "No moments survive from a start with parallel spins.", "The band gap is indirect, from a point near k = (0.43, 0.11, 0) to Γ. The least direct gap lies at Γ. Here k is in the reciprocal axes of the conventional cell."]}, "run_times": {"relaxation_and_ground_state": ["The learned potential PET-MAD, first guess at the structure, which DFT may not use (12 atoms): 9 s on 4 vCPUs (Intel Xeon).", "r²SCAN+rVV10 single point, 3 runs (12 atoms): from 38 s (3×3×3 k-mesh) to 2.0 min (24 k-points, spin-polarised) on 4 vCPUs (Intel Xeon), summing to 3.7 min.", "r²SCAN+rVV10 relaxation (12 atoms, 24 k-points, 6 steps): 3.3 min on 4 vCPUs (Intel Xeon).", "r²SCAN+rVV10 single point with band energies (12 atoms, 32 k-points, bands at 61 k-points): 21 s on 16 vCPUs (Intel Xeon).", "r²SCAN+rVV10 single point with band energies (12 atoms, 32 k-points, bands at 15 k-points): 51 s on 4 vCPUs (Intel Xeon).", "r²SCAN+rVV10+SOC single point with band energies (12 atoms, 3×3×3 k-mesh, bands at 12 k-points): 84 s on 16 vCPUs (Intel Xeon).", "Together these used 60 vCPU-minutes."]}}